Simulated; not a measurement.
{"formula": "Ag3SbSe2S2", "space_group": "C2", "property": "second-order optical susceptibility", "method": {"name": "r²SCAN perturbation theory to third order, for the electrons at low frequency with the ions held, on the structure from r²SCAN+rVV10", "program": "The DFT code, with our own scripts for the figures over directions", "known_error": "The error of these figures isn't known, since our tests against measurement counted no such run."}, "notes": ["The response has local fields but no excitons, and keeps r²SCAN's own gap, which is about 0.6 eV on its k-mesh, though a mesh can miss the band edges.", "The values leave out spin–orbit coupling.", "The remaining notes are on the crystal's structure and ground state.", "r²SCAN+rVV10 puts Cu's and Ag's filled d levels too high, so such a compound's gap is typically 0.6 to 1.1 eV too narrow, and can close."], "caution": "Some of these results are doubtful; see the notes after them.", "values": {"powder_d_pm_per_V": null, "largest_d_with_pump_and_harmonic_polarised_alike_pm_per_V": null}, "structure": {"cell": {"a": 12.658, "b": 5.694, "c": 6.146, "beta": 118.6}, "sites": [["Ag", "2a", 0, 0, 0], ["Ag", "4c", 0.2189, 0.3446, 0.2693], ["Sb", "2b", 0, 0.4442, 0.5], ["Se", "4c", 0.1434, 0.1693, 0.8355], ["S", "4c", 0.1101, 0.6725, 0.3518]], "relaxed_in": "r²SCAN+rVV10", "starting_structure": "a calculated one from the Open Quantum Materials Database"}, "ground_state": {"method": "r²SCAN+rVV10", "program": "dft", "energy_above_hull_meV_per_atom": 42, "magnetic_order": "none"}, "notes_on_the_results": {"notes": ["This run failed a check, so its figures are only in these notes, as calculated, and aren't given as values. In r²SCAN+rVV10 the least direct gap is only 0.53 eV, which is too small for us to rely on a response of third order.", "d = χ⁽²⁾/2 in pm/V, with x along a, y along b and z normal to both: d₂₃ = −244, d₁₄ = −158, d₂₂ = −150, d₁₆ = −88.7, and symmetry gives the rest.", "Kurtz and Perry's root mean square over orientations, as for a powder, is 242 pm/V. With the pump and its harmonic polarised alike, d reaches 427 pm/V, at θ = 48° from z and φ = 57° from x.", "The electrons' refractive index at low frequency is 2.958 for light polarised at θ = 60° from z and φ = 180° from x; 3.087 along b; 3.334 at θ = 30° from z and φ = 0° from x (x lies along a, and z is normal to a and b). Miller's ratio, the powder's d over the cube of the mean susceptibility of 8.80, is 0.356 pm/V.", "The k-points, the basis and the real-space grids leave an error of up to about 7% of the largest entry of χ⁽²⁾. That is the program's own bound, whose part from the k-points was 2 to 25 times the true error in our tests.", "The remaining notes are on the crystal's structure and ground state.", "The crystal's relaxation moved far from the starting structure."]}, "run_times": {"this_property": ["r²SCAN DFPT Raman tensors and χ⁽²⁾ with their ground state (8 atoms, 4×4×4 k-mesh, 8×8×8 k-mesh for the field's response in a reduced basis): 25 min on 16 vCPUs (AMD EPYC)."]}}